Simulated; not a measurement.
{"formula": "Zr4Ir12B15", "space_group": "P-1", "property": "relaxed structure and formation energy", "method": {"name": "r²SCAN", "program": "our DFT code", "known_error": "On alloys and other crystals with few anions or none in our tests, it missed measured formation enthalpies by 0.05 eV per atom and volumes by 1.5% on average. Its competing phases and elements may have used any of our builds. Put on one zero, their energies agreed within 0.13 meV per atom in nine of ten, but about one magnetic run in fifty ended in another state."}, "notes": ["A learned potential took the relaxation's first steps, and DFT finished it. No distortion of lower symmetry was looked for, except any that an order of spins or orbitals brings, so the crystal may be unstable against one.", "The values with spin–orbit coupling rest on a further run, with no atom moved. All the others leave it out. In our tests on six compounds, our DFT code and VASP differed by 0.01 eV per atom on average in the coupling's effect on the formation energy.", "The hull is built from a list of measured and predicted phases of these elements, in the same method. Most of those were relaxed by a learned potential and then loosely by DFT, which in a few left the potential's cell as it was.", "In our tests the cohesive energies of 22 transition metals missed by 0.4 eV per atom on average, and a compound carries its elements' errors in proportion.", "The states at the Fermi level are averaged over about 0.1 eV.", "A label such as Zr1 counts that element's sites, in the structure's order.", "The formation energy is relative to ω-Zr (lower in r²SCAN than its usual form), fcc Ir and α-rhombohedral B.", "Our list of phases has no other structure of this formula, so none was compared.", "The relaxed crystal is itself among the listed phases, one from the Materials Project."], "structure": {"cell": {"a": 3.53, "b": 7.542, "c": 13.077, "alpha": 90.07, "beta": 90.02, "gamma": 90.03}, "sites": [["Zr", "2i", 0.2459, 0.9988, 0.6645], ["Zr", "2i", 0.2491, 0.5006, 0.1689], ["Ir", "2i", 0.23, 0.2098, 0.4647], ["Ir", "2i", 0.2365, 0.5905, 0.6634], ["Ir", "2i", 0.2403, 0.7009, 0.3717], ["Ir", "2i", 0.247, 0.2007, 0.8726], ["Ir", "2i", 0.2484, 0.0912, 0.1649], ["Ir", "2i", 0.2513, 0.7075, 0.9623], ["B", "1a", 0, 0, 0], ["B", "1d", 0.5, 0, 0], ["B", "1g", 0, 0.5, 0.5], ["B", "2i", 0.2494, 0.423, 0.9748], ["B", "2i", 0.2549, 0.7505, 0.7996], ["B", "2i", 0.2567, 0.8267, 0.2248], ["B", "2i", 0.2617, 0.3265, 0.722], ["B", "2i", 0.2653, 0.2529, 0.3039], ["B", "2i", 0.2744, 0.9203, 0.4755]], "relaxed_in": "r²SCAN", "before_relaxation": {"source": "a calculated one from the Materials Project", "space_group": "P-1", "cell": {"a": 3.538, "b": 7.548, "c": 13.088, "alpha": 90.06, "beta": 90.03, "gamma": 90.01}, "sites": [["Zr", "2i", 0.2466, 0.9991, 0.6644], ["Zr", "2i", 0.2486, 0.5004, 0.169], ["Ir", "2i", 0.2304, 0.2099, 0.4645], ["Ir", "2i", 0.2371, 0.5904, 0.6633], ["Ir", "2i", 0.239, 0.7005, 0.3721], ["Ir", "2i", 0.2472, 0.2011, 0.8728], ["Ir", "2i", 0.2483, 0.0904, 0.1648], ["Ir", "2i", 0.2512, 0.7079, 0.962], ["B", "1a", 0, 0, 0], ["B", "1d", 0.5, 0, 0], ["B", "1g", 0, 0.5, 0.5], ["B", "2i", 0.2497, 0.4236, 0.975], ["B", "2i", 0.255, 0.7507, 0.7993], ["B", "2i", 0.2565, 0.826, 0.2251], ["B", "2i", 0.2632, 0.3265, 0.7221], ["B", "2i", 0.2647, 0.2524, 0.3037], ["B", "2i", 0.2736, 0.9205, 0.4755]]}}, "values": {"formation_energy_eV_per_atom": -0.588, "energy_above_hull_meV_per_atom": 0, "cohesive_energy_eV_per_atom": 7.08, "band_gap_eV": 0.0, "states_at_fermi_level_per_eV_per_atom": 0.18, "unenhanced_sommerfeld_coefficient_mJ_per_K2_per_mol_of_atoms": 0.41, "density_g_per_cm3": 13.52, "volume_Å3_per_atom": 11.23, "magnetic_order": "none", "formation_energy_with_spin_orbit_eV_per_atom": -0.575, "band_gap_with_spin_orbit_eV": 0.0, "states_at_fermi_level_with_spin_orbit_per_eV_per_atom": 0.18, "dimensions_of_bonding": 3, "is_polar": false, "nearest_neighbours_Å": {"B–B": 1.76, "Ir–B": 2.13, "Zr–B": 2.54}, "neighbours": {"Zr1 and Zr2": "9 B at 2.54 to 2.66 Å and 9 Ir at 2.85 to 3.12 Å", "Ir1, Ir2 and Ir3": "5 B at 2.13 to 2.42 Å, 4 Ir at 2.79 to 2.94 Å and 3 Zr at 2.85 to 3.08 Å", "Ir4, Ir5 and Ir6": "6 B at 2.14 to 2.43 Å, 4 Ir at 2.85 to 2.88 Å and 3 Zr at 2.91 to 3.12 Å", "B1 and B2": "2 B at 1.76 Å (180° apart) and 6 Ir at 2.41 to 2.43 Å", "B3": "6 Ir (2 at 2.38, 2 at 2.39 and 2 at 2.42 Å)", "B4, B5, B6, B7 and B8": "4 Ir at 2.13 to 2.20 Å, 2 B at 2.17 to 2.28 Å and 3 Zr at 2.57 to 2.65 Å", "B9": "2 B at 2.10 and 2.37 Å, 4 Ir at 2.14 to 2.19 Å and 3 Zr (1 at 2.54, 1 at 2.57 and 1 at 2.66 Å)"}, "shortest_distances_of_other_pairs_Å": {"Zr–Zr": 3.53}, "lowest_mixture_of_other_formulas": [{"formula": "IrB", "space_group": "Cmcm", "share_of_atoms": 0.559, "formation_energy_eV_per_atom": -0.26, "structure_is_by_analogy": true}, {"formula": "ZrB2", "space_group": "P6/mmm", "share_of_atoms": 0.28, "formation_energy_eV_per_atom": -1.063, "structure_is_from": "the Materials Project"}, {"formula": "Zr2Ir6B", "space_group": "Fm-3m", "share_of_atoms": 0.161, "formation_energy_eV_per_atom": -0.887, "structure_is_from": "the Materials Project"}], "energy_above_that_mixture_meV_per_atom": -3}, "notes_on_the_results": {"notes": ["No lower state came from starting with parallel spins."]}, "run_times": {"relaxation_and_ground_state": ["The learned potential PET-MAD, first guess at the structure, which DFT may not use (31 atoms): 19 s on 4 vCPUs (AMD EPYC).", "Our DFT code, r²SCAN single point, 5 runs (31 atoms): from 19 s (30 k-points, spin-polarised) to 74 s (256 k-points) on 16 vCPUs, summing to 3.2 min.", "Our DFT code, r²SCAN relaxation (31 atoms, 112 k-points, 6 steps): 50 s on 16 vCPUs (Intel Xeon).", "Our DFT code, r²SCAN single point with band energies (31 atoms, 128 k-points, bands at 346 k-points): 83 s on 16 vCPUs (Intel Xeon).", "Our DFT code, r²SCAN single point with density of states (31 atoms, 64 k-points, 512-point k-mesh for the density of states): 90 s on 16 vCPUs (Intel Xeon).", "Our DFT code, r²SCAN+SOC single point with density of states (31 atoms, 64 k-points, 512-point k-mesh for the density of states): 2.5 min on 16 vCPUs (Intel Xeon).", "Together these used 2.5 vCPU-hours."]}}